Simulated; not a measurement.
{"series": "Protons in whole cells of amorphous In–Ga–Zn oxides with Ga:Zn = 1:1", "what_changes": "In's share of the cations, and the rate of cooling where the members' names differ in it", "about": "These values are gathered from the members' own records, and the series may have further members that aren't given here. A pair of members is compared in the methods that have both. The methods disagree on it if two put it in opposite orders, each by more than any stated margin, and it's otherwise too close to tell if one is within that margin. Signs are counted likewise. A percentage is null where the mean size is within the margin. Agreement between methods doesn't show that they're right.", "quantities": [{"quantity": "the mean over cells of the level (+1/−1) between a cell's lowest forms, with H⁻ alone at −1, from the conduction edge, in eV", "methods_and_checks": ["Plane-wave PAW DFT, in periodic amorphous cells of about 72 metal atoms that a learned potential quenched and r²SCAN relaxed. r²SCAN found the structures, and the hybrids are single points there. DD-PBE0 has 1/ε∞ of exact exchange, and HISS is a double range-separated hybrid. \"HSE06, relaxed\" is no single point, but has each structure converged again in HSE06. The hybrids ran only at each cell's weightiest sites and saddles, of which there are mostly 10 to 25. The film wasn't annealed about the proton. At −1, H may be H⁻ on metal, or a hydroxyl beside two electrons that metals trap, which in In–Ga–Zn oxides is usually the lower. The methods share their cells, so they can agree on a difference that is only the cells' scatter, and the margin is only about one standard error of a difference. A formation energy has the Fermi level at the same method's conduction edge, with the atoms at rest, counts O from ½O₂ and H from ½H₂, and has Kumagai and Oba's correction for a charge's images, as the mean over the cell's converged structures at that charge. The level is the Fermi level at which the lowest forms that were found at the two charges tie, wherever they lie in the cell. It's counted from that edge, so one in the gap is negative. We found no measured thermodynamic level or formation energy of this defect in an amorphous film, so those and their trends with composition are unchecked. r²SCAN and HSE06 make H a shallow donor in crystalline ZnO, In₂O₃ and β-Ga₂O₃, as H or muonium is observed to be, while DD-PBE0 and HISS put its (+1/−1) level 0.3 eV under β-Ga₂O₃'s conduction edge. In dense amorphous InGaZnO₄ each method makes the lowest H⁺ stabler than the lowest H⁻ up to the conduction edge, in all eight cells, and in HSE06 no neutral atom was stable at any of 58 sites, as measured carriers and muons imply. A hydroxyl beside two trapped electrons, which was searched after that check, is stabler than the cell's lowest H⁺ at the edge in one of them in DD-PBE0 and HISS, and in none in r²SCAN or HSE06. With no bar set, H⁻'s filled level there (at the 50 or so sites where it stood out from the valence band) was on average 27% shallower in HSE06 than a measured state that grows with H but may be OH's, and 3 to 6% deeper in HISS and DD-PBE0. Five of hydrogen's harmonic wavenumbers in crystalline ZnO and In₂O₃ were 5.3% from measured ones in r²SCAN (root mean square, with the stretches' anharmonicity taken out), which just misses our bar of 5%. HSE06's gap of amorphous InGaZnO₄ is 21% under measured ones, and DD-PBE0's and HISS's are 8 to 9% over."], "members": [{"member": "In:Ga:Zn = 0:1:1, cooled at 10 K/ps", "note": "8 cells have it, and the standard error is about 0.06.", "r²SCAN": 0.45, "HSE06": 0.22, "DD-PBE0": -0.3, "HISS": -0.14, "HSE06, relaxed": 0.2}, {"member": "In:Ga:Zn = 1:1:1, cooled at 10 K/ps", "note": "8 cells have it, and the standard error is about 0.03.", "r²SCAN": 1.0, "HSE06": 0.84, "DD-PBE0": 0.44, "HISS": 0.48, "HSE06, relaxed": 0.81}, {"member": "In:Ga:Zn = 2:1:1, cooled at 10 K/ps", "note": "8 cells have it, and the standard error is about 0.04.", "r²SCAN": 1.15, "HSE06": 1.01, "DD-PBE0": 0.65, "HISS": 0.66, "HSE06, relaxed": 0.96}, {"member": "In:Ga:Zn = 3:1:1, cooled at 10 K/ps", "note": "8 cells have it, and the standard error is about 0.04.", "r²SCAN": 1.3, "HSE06": 1.15, "DD-PBE0": 0.81, "HISS": 0.78, "HSE06, relaxed": 1.11}, {"member": "In:Ga:Zn = 4:1:1, cooled at 10 K/ps", "note": "7 cells have it, and the standard error is about 0.07.", "r²SCAN": 1.23, "HSE06": 1.1, "DD-PBE0": 0.77, "HISS": 0.75, "HSE06, relaxed": 1.05}, {"member": "In:Ga:Zn = 10:1:1, cooled at 30 K/ps", "note": "6 cells have it, and the standard error is about 0.04.", "r²SCAN": 1.37, "HSE06": 1.27, "DD-PBE0": 0.97, "HISS": 0.92, "HSE06, relaxed": 1.23}], "agreement": {"margin": 0.1, "all methods": {"on_each_member's_sign": {"agree": 5, "disagree": 1}, "on_each_pair's_order": {"agree": 12, "disagree": 0, "too_close_to_tell": 3}}, "HSE06 against r²SCAN": {"on_each_member's_sign": {"agree": 6, "disagree": 0}, "on_each_pair's_order": {"agree": 12, "disagree": 0, "too_close_to_tell": 3}, "mean_difference": -0.152, "mean_absolute_difference_as_percent_of_the_mean_size": 14.0, "mean_absolute_difference_in_changes_between_members_as_percent_of_their_mean_size": 13.4}, "DD-PBE0 against r²SCAN": {"on_each_member's_sign": {"agree": 5, "disagree": 1}, "on_each_pair's_order": {"agree": 12, "disagree": 0, "too_close_to_tell": 3}, "mean_difference": -0.527, "mean_absolute_difference_as_percent_of_the_mean_size": 48.6, "mean_absolute_difference_in_changes_between_members_as_percent_of_their_mean_size": 36.9}, "HISS against r²SCAN": {"on_each_member's_sign": {"agree": 5, "disagree": 1}, "on_each_pair's_order": {"agree": 12, "disagree": 0, "too_close_to_tell": 3}, "mean_difference": -0.508, "mean_absolute_difference_as_percent_of_the_mean_size": 46.9, "mean_absolute_difference_in_changes_between_members_as_percent_of_their_mean_size": 15.2}, "HSE06, relaxed against r²SCAN": {"on_each_member's_sign": {"agree": 6, "disagree": 0}, "on_each_pair's_order": {"agree": 12, "disagree": 0, "too_close_to_tell": 3}, "mean_difference": -0.19, "mean_absolute_difference_as_percent_of_the_mean_size": 17.5, "mean_absolute_difference_in_changes_between_members_as_percent_of_their_mean_size": 10.4}}}, {"quantity": "the mean over cells of the level (+1/−1) between a cell's lowest forms, with the lower of H⁻ and a hydroxyl beside two trapped electrons, from the conduction edge, in eV", "methods_and_checks": ["Plane-wave PAW DFT, in periodic amorphous cells of about 72 metal atoms that a learned potential quenched and r²SCAN relaxed. r²SCAN found the structures, and the hybrids are single points there. DD-PBE0 has 1/ε∞ of exact exchange, and HISS is a double range-separated hybrid. \"HSE06, relaxed\" is no single point, but has each structure converged again in HSE06. The hybrids ran only at each cell's weightiest sites and saddles, of which there are mostly 10 to 25. The film wasn't annealed about the proton. At −1, H may be H⁻ on metal, or a hydroxyl beside two electrons that metals trap, which in In–Ga–Zn oxides is usually the lower. The methods share their cells, so they can agree on a difference that is only the cells' scatter, and the margin is only about one standard error of a difference. A formation energy has the Fermi level at the same method's conduction edge, with the atoms at rest, counts O from ½O₂ and H from ½H₂, and has Kumagai and Oba's correction for a charge's images, as the mean over the cell's converged structures at that charge. The level is the Fermi level at which the lowest forms that were found at the two charges tie, wherever they lie in the cell. It's counted from that edge, so one in the gap is negative. At −1, H was also searched throughout the cell as a hydroxyl beside two electrons that metals trap, mostly by drawing two metals together as the O between them made way. That search was at (¼, ¼, ¼), and passed over any form whose undoing left the glass itself lower. Each such form has its own correction for images. It had no hops, so how fast it arises is unknown. We found no measured thermodynamic level or formation energy of this defect in an amorphous film, so those and their trends with composition are unchecked. r²SCAN and HSE06 make H a shallow donor in crystalline ZnO, In₂O₃ and β-Ga₂O₃, as H or muonium is observed to be, while DD-PBE0 and HISS put its (+1/−1) level 0.3 eV under β-Ga₂O₃'s conduction edge. In dense amorphous InGaZnO₄ each method makes the lowest H⁺ stabler than the lowest H⁻ up to the conduction edge, in all eight cells, and in HSE06 no neutral atom was stable at any of 58 sites, as measured carriers and muons imply. A hydroxyl beside two trapped electrons, which was searched after that check, is stabler than the cell's lowest H⁺ at the edge in one of them in DD-PBE0 and HISS, and in none in r²SCAN or HSE06. With no bar set, H⁻'s filled level there (at the 50 or so sites where it stood out from the valence band) was on average 27% shallower in HSE06 than a measured state that grows with H but may be OH's, and 3 to 6% deeper in HISS and DD-PBE0. Five of hydrogen's harmonic wavenumbers in crystalline ZnO and In₂O₃ were 5.3% from measured ones in r²SCAN (root mean square, with the stretches' anharmonicity taken out), which just misses our bar of 5%. HSE06's gap of amorphous InGaZnO₄ is 21% under measured ones, and DD-PBE0's and HISS's are 8 to 9% over."], "members": [{"member": "In:Ga:Zn = 0:1:1, cooled at 10 K/ps", "note": "8 cells have it, and the standard error is about 0.06.", "r²SCAN": 0.4, "HSE06": 0.17, "DD-PBE0": -0.34, "HISS": -0.15, "HSE06, relaxed": 0.15}, {"member": "In:Ga:Zn = 1:1:1, cooled at 10 K/ps", "note": "8 cells have it, and the standard error is about 0.06. In 4 of those cells it rests on a trap that is shallow in r²SCAN, and half or more of such forms ionised in a larger cell.", "r²SCAN": 0.76, "HSE06": 0.56, "DD-PBE0": 0.17, "HISS": 0.27, "HSE06, relaxed": 0.53}, {"member": "In:Ga:Zn = 2:1:1, cooled at 10 K/ps", "note": "8 cells have it, and the standard error is about 0.07. In 3 of those cells it rests on a trap that is shallow in r²SCAN, and half or more of such forms ionised in a larger cell.", "r²SCAN": 0.86, "HSE06": 0.68, "DD-PBE0": 0.32, "HISS": 0.42, "HSE06, relaxed": 0.63}, {"member": "In:Ga:Zn = 3:1:1, cooled at 10 K/ps", "note": "8 cells have it, and the standard error is about 0.05. In 6 of those cells it rests on a trap that is shallow in r²SCAN, and half or more of such forms ionised in a larger cell.", "r²SCAN": 0.92, "HSE06": 0.74, "DD-PBE0": 0.42, "HISS": 0.46, "HSE06, relaxed": 0.69}, {"member": "In:Ga:Zn = 4:1:1, cooled at 10 K/ps", "note": "7 cells have it, and the standard error is about 0.05. In 4 of those cells it rests on a trap that is shallow in r²SCAN, and half or more of such forms ionised in a larger cell.", "r²SCAN": 0.97, "HSE06": 0.81, "DD-PBE0": 0.49, "HISS": 0.53, "HSE06, relaxed": 0.76}, {"member": "In:Ga:Zn = 10:1:1, cooled at 30 K/ps", "note": "6 cells have it, and the standard error is about 0.05. In 3 of those cells it rests on a trap that is shallow in r²SCAN, and half or more of such forms ionised in a larger cell.", "r²SCAN": 1.19, "HSE06": 1.09, "DD-PBE0": 0.79, "HISS": 0.84, "HSE06, relaxed": 1.04}], "agreement": {"margin": 0.1, "all methods": {"on_each_member's_sign": {"agree": 5, "disagree": 1}, "on_each_pair's_order": {"agree": 12, "disagree": 0, "too_close_to_tell": 3}}, "HSE06 against r²SCAN": {"on_each_member's_sign": {"agree": 6, "disagree": 0}, "on_each_pair's_order": {"agree": 12, "disagree": 0, "too_close_to_tell": 3}, "mean_difference": -0.175, "mean_absolute_difference_as_percent_of_the_mean_size": 20.6, "mean_absolute_difference_in_changes_between_members_as_percent_of_their_mean_size": 16.6}, "DD-PBE0 against r²SCAN": {"on_each_member's_sign": {"agree": 5, "disagree": 1}, "on_each_pair's_order": {"agree": 12, "disagree": 0, "too_close_to_tell": 3}, "mean_difference": -0.542, "mean_absolute_difference_as_percent_of_the_mean_size": 63.7, "mean_absolute_difference_in_changes_between_members_as_percent_of_their_mean_size": 44.6}, "HISS against r²SCAN": {"on_each_member's_sign": {"agree": 5, "disagree": 1}, "on_each_pair's_order": {"agree": 12, "disagree": 0, "too_close_to_tell": 3}, "mean_difference": -0.455, "mean_absolute_difference_as_percent_of_the_mean_size": 53.5, "mean_absolute_difference_in_changes_between_members_as_percent_of_their_mean_size": 25.2}, "HSE06, relaxed against r²SCAN": {"on_each_member's_sign": {"agree": 6, "disagree": 0}, "on_each_pair's_order": {"agree": 12, "disagree": 0, "too_close_to_tell": 3}, "mean_difference": -0.217, "mean_absolute_difference_as_percent_of_the_mean_size": 25.5, "mean_absolute_difference_in_changes_between_members_as_percent_of_their_mean_size": 12.1}}}, {"quantity": "the mean over cells of a cell's lowest formation energy at charge +1, with the Fermi level at the conduction edge, in eV", "methods_and_checks": ["Plane-wave PAW DFT, in periodic amorphous cells of about 72 metal atoms that a learned potential quenched and r²SCAN relaxed. r²SCAN found the structures, and the hybrids are single points there. DD-PBE0 has 1/ε∞ of exact exchange, and HISS is a double range-separated hybrid. \"HSE06, relaxed\" is no single point, but has each structure converged again in HSE06. The hybrids ran only at each cell's weightiest sites and saddles, of which there are mostly 10 to 25. The film wasn't annealed about the proton. At −1, H may be H⁻ on metal, or a hydroxyl beside two electrons that metals trap, which in In–Ga–Zn oxides is usually the lower. The methods share their cells, so they can agree on a difference that is only the cells' scatter, and the margin is only about one standard error of a difference. A formation energy has the Fermi level at the same method's conduction edge, with the atoms at rest, counts O from ½O₂ and H from ½H₂, and has Kumagai and Oba's correction for a charge's images, as the mean over the cell's converged structures at that charge. The level is the Fermi level at which the lowest forms that were found at the two charges tie, wherever they lie in the cell. It's counted from that edge, so one in the gap is negative. We found no measured thermodynamic level or formation energy of this defect in an amorphous film, so those and their trends with composition are unchecked. r²SCAN and HSE06 make H a shallow donor in crystalline ZnO, In₂O₃ and β-Ga₂O₃, as H or muonium is observed to be, while DD-PBE0 and HISS put its (+1/−1) level 0.3 eV under β-Ga₂O₃'s conduction edge. In dense amorphous InGaZnO₄ each method makes the lowest H⁺ stabler than the lowest H⁻ up to the conduction edge, in all eight cells, and in HSE06 no neutral atom was stable at any of 58 sites, as measured carriers and muons imply. A hydroxyl beside two trapped electrons, which was searched after that check, is stabler than the cell's lowest H⁺ at the edge in one of them in DD-PBE0 and HISS, and in none in r²SCAN or HSE06. With no bar set, H⁻'s filled level there (at the 50 or so sites where it stood out from the valence band) was on average 27% shallower in HSE06 than a measured state that grows with H but may be OH's, and 3 to 6% deeper in HISS and DD-PBE0. Five of hydrogen's harmonic wavenumbers in crystalline ZnO and In₂O₃ were 5.3% from measured ones in r²SCAN (root mean square, with the stretches' anharmonicity taken out), which just misses our bar of 5%. HSE06's gap of amorphous InGaZnO₄ is 21% under measured ones, and DD-PBE0's and HISS's are 8 to 9% over."], "members": [{"member": "In:Ga:Zn = 0:1:1, cooled at 10 K/ps", "note": "8 cells have it, and the standard error is about 0.03.", "r²SCAN": -0.65, "HSE06": -0.42, "DD-PBE0": 0.07, "HISS": -0.14, "HSE06, relaxed": -0.4}, {"member": "In:Ga:Zn = 1:1:1, cooled at 10 K/ps", "note": "8 cells have it, and the standard error is about 0.05.", "r²SCAN": -1.23, "HSE06": -1.07, "DD-PBE0": -0.68, "HISS": -0.78, "HSE06, relaxed": -1.03}, {"member": "In:Ga:Zn = 2:1:1, cooled at 10 K/ps", "note": "8 cells have it, and the standard error is about 0.05.", "r²SCAN": -1.39, "HSE06": -1.25, "DD-PBE0": -0.89, "HISS": -0.95, "HSE06, relaxed": -1.2}, {"member": "In:Ga:Zn = 3:1:1, cooled at 10 K/ps", "note": "8 cells have it, and the standard error is about 0.05.", "r²SCAN": -1.48, "HSE06": -1.34, "DD-PBE0": -1.0, "HISS": -1.03, "HSE06, relaxed": -1.3}, {"member": "In:Ga:Zn = 4:1:1, cooled at 10 K/ps", "note": "7 cells have it, and the standard error is about 0.09.", "r²SCAN": -1.55, "HSE06": -1.45, "DD-PBE0": -1.13, "HISS": -1.21, "HSE06, relaxed": -1.4}, {"member": "In:Ga:Zn = 10:1:1, cooled at 30 K/ps", "note": "6 cells have it, and the standard error is about 0.04.", "r²SCAN": -1.77, "HSE06": -1.72, "DD-PBE0": -1.42, "HISS": -1.52, "HSE06, relaxed": -1.68}], "agreement": {"margin": 0.13, "all methods": {"on_each_member's_sign": {"agree": 5, "disagree": 0, "too_close_to_tell": 1}, "on_each_pair's_order": {"agree": 13, "disagree": 0, "too_close_to_tell": 2}}, "HSE06 against r²SCAN": {"on_each_member's_sign": {"agree": 6, "disagree": 0}, "on_each_pair's_order": {"agree": 13, "disagree": 0, "too_close_to_tell": 2}, "mean_difference": 0.137, "mean_absolute_difference_as_percent_of_the_mean_size": 10.2, "mean_absolute_difference_in_changes_between_members_as_percent_of_their_mean_size": 16.2}, "DD-PBE0 against r²SCAN": {"on_each_member's_sign": {"agree": 5, "disagree": 0, "too_close_to_tell": 1}, "on_each_pair's_order": {"agree": 13, "disagree": 0, "too_close_to_tell": 2}, "mean_difference": 0.503, "mean_absolute_difference_as_percent_of_the_mean_size": 37.4, "mean_absolute_difference_in_changes_between_members_as_percent_of_their_mean_size": 34.0}, "HISS against r²SCAN": {"on_each_member's_sign": {"agree": 6, "disagree": 0}, "on_each_pair's_order": {"agree": 13, "disagree": 0, "too_close_to_tell": 2}, "mean_difference": 0.407, "mean_absolute_difference_as_percent_of_the_mean_size": 30.2, "mean_absolute_difference_in_changes_between_members_as_percent_of_their_mean_size": 24.7}, "HSE06, relaxed against r²SCAN": {"on_each_member's_sign": {"agree": 6, "disagree": 0}, "on_each_pair's_order": {"agree": 13, "disagree": 0, "too_close_to_tell": 2}, "mean_difference": 0.177, "mean_absolute_difference_as_percent_of_the_mean_size": 13.1, "mean_absolute_difference_in_changes_between_members_as_percent_of_their_mean_size": 14.4}}}, {"quantity": "the mean over cells of a cell's lowest formation energy at charge −1 as H⁻, with the Fermi level at the conduction edge, in eV", "methods_and_checks": ["Plane-wave PAW DFT, in periodic amorphous cells of about 72 metal atoms that a learned potential quenched and r²SCAN relaxed. r²SCAN found the structures, and the hybrids are single points there. DD-PBE0 has 1/ε∞ of exact exchange, and HISS is a double range-separated hybrid. \"HSE06, relaxed\" is no single point, but has each structure converged again in HSE06. The hybrids ran only at each cell's weightiest sites and saddles, of which there are mostly 10 to 25. The film wasn't annealed about the proton. At −1, H may be H⁻ on metal, or a hydroxyl beside two electrons that metals trap, which in In–Ga–Zn oxides is usually the lower. The methods share their cells, so they can agree on a difference that is only the cells' scatter, and the margin is only about one standard error of a difference. A formation energy has the Fermi level at the same method's conduction edge, with the atoms at rest, counts O from ½O₂ and H from ½H₂, and has Kumagai and Oba's correction for a charge's images, as the mean over the cell's converged structures at that charge. The level is the Fermi level at which the lowest forms that were found at the two charges tie, wherever they lie in the cell. It's counted from that edge, so one in the gap is negative. We found no measured thermodynamic level or formation energy of this defect in an amorphous film, so those and their trends with composition are unchecked. r²SCAN and HSE06 make H a shallow donor in crystalline ZnO, In₂O₃ and β-Ga₂O₃, as H or muonium is observed to be, while DD-PBE0 and HISS put its (+1/−1) level 0.3 eV under β-Ga₂O₃'s conduction edge. In dense amorphous InGaZnO₄ each method makes the lowest H⁺ stabler than the lowest H⁻ up to the conduction edge, in all eight cells, and in HSE06 no neutral atom was stable at any of 58 sites, as measured carriers and muons imply. A hydroxyl beside two trapped electrons, which was searched after that check, is stabler than the cell's lowest H⁺ at the edge in one of them in DD-PBE0 and HISS, and in none in r²SCAN or HSE06. With no bar set, H⁻'s filled level there (at the 50 or so sites where it stood out from the valence band) was on average 27% shallower in HSE06 than a measured state that grows with H but may be OH's, and 3 to 6% deeper in HISS and DD-PBE0. Five of hydrogen's harmonic wavenumbers in crystalline ZnO and In₂O₃ were 5.3% from measured ones in r²SCAN (root mean square, with the stretches' anharmonicity taken out), which just misses our bar of 5%. HSE06's gap of amorphous InGaZnO₄ is 21% under measured ones, and DD-PBE0's and HISS's are 8 to 9% over."], "members": [{"member": "In:Ga:Zn = 0:1:1, cooled at 10 K/ps", "note": "8 cells have it, and the standard error is about 0.11.", "r²SCAN": 0.25, "HSE06": 0.02, "DD-PBE0": -0.54, "HISS": -0.43, "HSE06, relaxed": 0.0}, {"member": "In:Ga:Zn = 1:1:1, cooled at 10 K/ps", "note": "8 cells have it, and the standard error is about 0.06.", "r²SCAN": 0.78, "HSE06": 0.61, "DD-PBE0": 0.19, "HISS": 0.18, "HSE06, relaxed": 0.58}, {"member": "In:Ga:Zn = 2:1:1, cooled at 10 K/ps", "note": "8 cells have it, and the standard error is about 0.06.", "r²SCAN": 0.91, "HSE06": 0.78, "DD-PBE0": 0.4, "HISS": 0.37, "HSE06, relaxed": 0.72}, {"member": "In:Ga:Zn = 3:1:1, cooled at 10 K/ps", "note": "8 cells have it, and the standard error is about 0.05.", "r²SCAN": 1.12, "HSE06": 0.97, "DD-PBE0": 0.62, "HISS": 0.53, "HSE06, relaxed": 0.93}, {"member": "In:Ga:Zn = 4:1:1, cooled at 10 K/ps", "note": "7 cells have it, and the standard error is about 0.07.", "r²SCAN": 0.92, "HSE06": 0.75, "DD-PBE0": 0.41, "HISS": 0.29, "HSE06, relaxed": 0.69}, {"member": "In:Ga:Zn = 10:1:1, cooled at 30 K/ps", "note": "7 cells have it, and the standard error is about 0.10.", "r²SCAN": 0.93, "HSE06": 0.74, "DD-PBE0": 0.43, "HISS": 0.21, "HSE06, relaxed": 0.72}], "agreement": {"margin": 0.15, "all methods": {"on_each_member's_sign": {"agree": 5, "disagree": 1}, "on_each_pair's_order": {"agree": 9, "disagree": 0, "too_close_to_tell": 6}}, "HSE06 against r²SCAN": {"on_each_member's_sign": {"agree": 5, "disagree": 0, "too_close_to_tell": 1}, "on_each_pair's_order": {"agree": 9, "disagree": 0, "too_close_to_tell": 6}, "mean_difference": -0.173, "mean_absolute_difference_as_percent_of_the_mean_size": 21.2, "mean_absolute_difference_in_changes_between_members_as_percent_of_their_mean_size": 12.9}, "DD-PBE0 against r²SCAN": {"on_each_member's_sign": {"agree": 5, "disagree": 1}, "on_each_pair's_order": {"agree": 9, "disagree": 0, "too_close_to_tell": 6}, "mean_difference": -0.567, "mean_absolute_difference_as_percent_of_the_mean_size": 69.2, "mean_absolute_difference_in_changes_between_members_as_percent_of_their_mean_size": 35.8}, "HISS against r²SCAN": {"on_each_member's_sign": {"agree": 5, "disagree": 1}, "on_each_pair's_order": {"agree": 9, "disagree": 0, "too_close_to_tell": 6}, "mean_difference": -0.627, "mean_absolute_difference_as_percent_of_the_mean_size": 76.6, "mean_absolute_difference_in_changes_between_members_as_percent_of_their_mean_size": 24.9}, "HSE06, relaxed against r²SCAN": {"on_each_member's_sign": {"agree": 5, "disagree": 0, "too_close_to_tell": 1}, "on_each_pair's_order": {"agree": 9, "disagree": 0, "too_close_to_tell": 6}, "mean_difference": -0.212, "mean_absolute_difference_as_percent_of_the_mean_size": 25.9, "mean_absolute_difference_in_changes_between_members_as_percent_of_their_mean_size": 8.9}}}, {"quantity": "the mean over cells of the long-range barrier at charge +1, in eV", "methods_and_checks": ["Plane-wave PAW DFT, in periodic amorphous cells of about 72 metal atoms that a learned potential quenched and r²SCAN relaxed. r²SCAN found the structures, and the hybrids are single points there. DD-PBE0 has 1/ε∞ of exact exchange, and HISS is a double range-separated hybrid. \"HSE06, relaxed\" is no single point, but has each structure converged again in HSE06. The hybrids ran only at each cell's weightiest sites and saddles, of which there are mostly 10 to 25. The film wasn't annealed about the proton. At −1, H may be H⁻ on metal, or a hydroxyl beside two electrons that metals trap, which in In–Ga–Zn oxides is usually the lower. The methods share their cells, so they can agree on a difference that is only the cells' scatter, and the margin is only about one standard error of a difference. D is the diffusivity of one defect of charge +1 on a cell's network of hops, and the barrier is that of the lowest way across it. D at the edge is for the Fermi level at the conduction edge, if the proton freely becomes the cell's lowest hydride or, where that was searched, its lowest hydroxyl beside two trapped electrons, which are assumed not to move. It counts H's own three modes in each. A hydride can in fact hop, which may raise it by several decades where the (+1/−1) level is in the gap, while a lower form at −1 would lower it. For H⁺ in crystalline In₂O₃, HSE06's diffusivity at 450 °C was 6 times the measured one, within our bar of 30 times, but its activation energy was 44% (0.21 eV) too high, which misses our bar of 25%. In amorphous InGaZnO₄, HSE06's diffusivity (a geometric mean of eight cells) was off from four measured ones by a factor of 12 (from the logarithms' root mean square), within the bar of 30, being about 12 times too low at 100 °C and 19 times too high at 400. Its activation energy was 54% (0.44 eV) over the slope through those four, which misses the bar of 25%, and the other methods' were 46 to 68% over. The search was widened after the first comparison, in which HSE06 had a factor of 14 and 61%. The four are from one study, by way of a later paper's figure, of films rich in H whose ratio we took to be 1:1:1, and don't lie on one line: deuterium's slope up to 200 °C is 0.89 eV, and H's from 300 °C is 1.29. In crystalline ZnO, where we set no bar as measured slopes disagree, HSE06's diffusivity at 300 °C was about 85 times two measured ones, which traps may lower. Models of films' anneals and transistors' drift that were built on like calculations have missed their tests against measurements."], "members": [{"member": "In:Ga:Zn = 0:1:1, cooled at 10 K/ps", "note": "8 cells have it, and the standard error is about 0.04.", "r²SCAN": 1.19, "HSE06": 1.25, "DD-PBE0": 1.29, "HISS": 1.4, "HSE06, relaxed": 1.25}, {"member": "In:Ga:Zn = 1:1:1, cooled at 10 K/ps", "note": "8 cells have it, and the standard error is about 0.07.", "r²SCAN": 1.28, "HSE06": 1.35, "DD-PBE0": 1.37, "HISS": 1.45, "HSE06, relaxed": 1.35}, {"member": "In:Ga:Zn = 2:1:1, cooled at 10 K/ps", "note": "8 cells have it, and the standard error is about 0.06.", "r²SCAN": 1.28, "HSE06": 1.32, "DD-PBE0": 1.34, "HISS": 1.44, "HSE06, relaxed": 1.33}, {"member": "In:Ga:Zn = 3:1:1, cooled at 10 K/ps", "note": "8 cells have it, and the standard error is about 0.04.", "r²SCAN": 1.31, "HSE06": 1.32, "DD-PBE0": 1.33, "HISS": 1.36, "HSE06, relaxed": 1.32}, {"member": "In:Ga:Zn = 4:1:1, cooled at 10 K/ps", "note": "7 cells have it, and the standard error is about 0.10.", "r²SCAN": 1.3, "HSE06": 1.36, "DD-PBE0": 1.37, "HISS": 1.53, "HSE06, relaxed": 1.34}, {"member": "In:Ga:Zn = 10:1:1, cooled at 30 K/ps", "note": "6 cells have it, and the standard error is about 0.06.", "r²SCAN": 1.35, "HSE06": 1.44, "DD-PBE0": 1.44, "HISS": 1.63, "HSE06, relaxed": 1.43}], "agreement": {"margin": 0.14, "all methods": {"on_each_member's_sign": {"agree": 6, "disagree": 0}, "on_each_pair's_order": {"agree": 1, "disagree": 0, "too_close_to_tell": 14}}, "HSE06 against r²SCAN": {"on_each_member's_sign": {"agree": 6, "disagree": 0}, "on_each_pair's_order": {"agree": 1, "disagree": 0, "too_close_to_tell": 14}, "mean_difference": 0.055, "mean_absolute_difference_as_percent_of_the_mean_size": 4.3, "mean_absolute_difference_in_changes_between_members_as_percent_of_their_mean_size": null}, "DD-PBE0 against r²SCAN": {"on_each_member's_sign": {"agree": 6, "disagree": 0}, "on_each_pair's_order": {"agree": 1, "disagree": 0, "too_close_to_tell": 14}, "mean_difference": 0.0717, "mean_absolute_difference_as_percent_of_the_mean_size": 5.6, "mean_absolute_difference_in_changes_between_members_as_percent_of_their_mean_size": null}, "HISS against r²SCAN": {"on_each_member's_sign": {"agree": 6, "disagree": 0}, "on_each_pair's_order": {"agree": 1, "disagree": 0, "too_close_to_tell": 14}, "mean_difference": 0.183, "mean_absolute_difference_as_percent_of_the_mean_size": 14.3, "mean_absolute_difference_in_changes_between_members_as_percent_of_their_mean_size": null}, "HSE06, relaxed against r²SCAN": {"on_each_member's_sign": {"agree": 6, "disagree": 0}, "on_each_pair's_order": {"agree": 1, "disagree": 0, "too_close_to_tell": 14}, "mean_difference": 0.0517, "mean_absolute_difference_as_percent_of_the_mean_size": 4.0, "mean_absolute_difference_in_changes_between_members_as_percent_of_their_mean_size": null}}}, {"quantity": "the mean over cells of the formation energy at charge +1 at the top of the lowest way of hops across a cell, with the Fermi level at the conduction edge, in eV", "methods_and_checks": ["Plane-wave PAW DFT, in periodic amorphous cells of about 72 metal atoms that a learned potential quenched and r²SCAN relaxed. r²SCAN found the structures, and the hybrids are single points there. DD-PBE0 has 1/ε∞ of exact exchange, and HISS is a double range-separated hybrid. \"HSE06, relaxed\" is no single point, but has each structure converged again in HSE06. The hybrids ran only at each cell's weightiest sites and saddles, of which there are mostly 10 to 25. The film wasn't annealed about the proton. At −1, H may be H⁻ on metal, or a hydroxyl beside two electrons that metals trap, which in In–Ga–Zn oxides is usually the lower. The methods share their cells, so they can agree on a difference that is only the cells' scatter, and the margin is only about one standard error of a difference. A formation energy has the Fermi level at the same method's conduction edge, with the atoms at rest, counts O from ½O₂ and H from ½H₂, and has Kumagai and Oba's correction for a charge's images, as the mean over the cell's converged structures at that charge. The level is the Fermi level at which the lowest forms that were found at the two charges tie, wherever they lie in the cell. It's counted from that edge, so one in the gap is negative. For H⁺ in crystalline In₂O₃, HSE06's diffusivity at 450 °C was 6 times the measured one, within our bar of 30 times, but its activation energy was 44% (0.21 eV) too high, which misses our bar of 25%. In amorphous InGaZnO₄, HSE06's diffusivity (a geometric mean of eight cells) was off from four measured ones by a factor of 12 (from the logarithms' root mean square), within the bar of 30, being about 12 times too low at 100 °C and 19 times too high at 400. Its activation energy was 54% (0.44 eV) over the slope through those four, which misses the bar of 25%, and the other methods' were 46 to 68% over. The search was widened after the first comparison, in which HSE06 had a factor of 14 and 61%. The four are from one study, by way of a later paper's figure, of films rich in H whose ratio we took to be 1:1:1, and don't lie on one line: deuterium's slope up to 200 °C is 0.89 eV, and H's from 300 °C is 1.29. In crystalline ZnO, where we set no bar as measured slopes disagree, HSE06's diffusivity at 300 °C was about 85 times two measured ones, which traps may lower. Models of films' anneals and transistors' drift that were built on like calculations have missed their tests against measurements."], "members": [{"member": "In:Ga:Zn = 0:1:1, cooled at 10 K/ps", "note": "8 cells have it, and the standard error is about 0.03.", "r²SCAN": 0.54, "HSE06": 0.83, "DD-PBE0": 1.37, "HISS": 1.25, "HSE06, relaxed": 0.85}, {"member": "In:Ga:Zn = 1:1:1, cooled at 10 K/ps", "note": "8 cells have it, and the standard error is about 0.03.", "r²SCAN": 0.05, "HSE06": 0.28, "DD-PBE0": 0.69, "HISS": 0.67, "HSE06, relaxed": 0.31}, {"member": "In:Ga:Zn = 2:1:1, cooled at 10 K/ps", "note": "8 cells have it, and the standard error is about 0.03.", "r²SCAN": -0.12, "HSE06": 0.08, "DD-PBE0": 0.44, "HISS": 0.48, "HSE06, relaxed": 0.13}, {"member": "In:Ga:Zn = 3:1:1, cooled at 10 K/ps", "note": "8 cells have it, and the standard error is about 0.05.", "r²SCAN": -0.18, "HSE06": -0.01, "DD-PBE0": 0.32, "HISS": 0.33, "HSE06, relaxed": 0.03}, {"member": "In:Ga:Zn = 4:1:1, cooled at 10 K/ps", "note": "7 cells have it, and the standard error is about 0.04.", "r²SCAN": -0.25, "HSE06": -0.09, "DD-PBE0": 0.24, "HISS": 0.32, "HSE06, relaxed": -0.06}, {"member": "In:Ga:Zn = 10:1:1, cooled at 30 K/ps", "note": "6 cells have it, and the standard error is about 0.04.", "r²SCAN": -0.41, "HSE06": -0.28, "DD-PBE0": 0.02, "HISS": 0.11, "HSE06, relaxed": -0.25}], "agreement": {"margin": 0.06, "all methods": {"on_each_member's_sign": {"agree": 1, "disagree": 4, "too_close_to_tell": 1}, "on_each_pair's_order": {"agree": 13, "disagree": 0, "too_close_to_tell": 2}}, "HSE06 against r²SCAN": {"on_each_member's_sign": {"agree": 3, "disagree": 1, "too_close_to_tell": 2}, "on_each_pair's_order": {"agree": 14, "disagree": 0, "too_close_to_tell": 1}, "mean_difference": 0.197, "mean_absolute_difference_as_percent_of_the_mean_size": 76.1, "mean_absolute_difference_in_changes_between_members_as_percent_of_their_mean_size": 18.2}, "DD-PBE0 against r²SCAN": {"on_each_member's_sign": {"agree": 1, "disagree": 3, "too_close_to_tell": 2}, "on_each_pair's_order": {"agree": 14, "disagree": 0, "too_close_to_tell": 1}, "mean_difference": 0.575, "mean_absolute_difference_as_percent_of_the_mean_size": 222.6, "mean_absolute_difference_in_changes_between_members_as_percent_of_their_mean_size": 44.0}, "HISS against r²SCAN": {"on_each_member's_sign": {"agree": 1, "disagree": 4, "too_close_to_tell": 1}, "on_each_pair's_order": {"agree": 13, "disagree": 0, "too_close_to_tell": 2}, "mean_difference": 0.588, "mean_absolute_difference_as_percent_of_the_mean_size": 227.7, "mean_absolute_difference_in_changes_between_members_as_percent_of_their_mean_size": 23.3}, "HSE06, relaxed against r²SCAN": {"on_each_member's_sign": {"agree": 2, "disagree": 1, "too_close_to_tell": 3}, "on_each_pair's_order": {"agree": 14, "disagree": 0, "too_close_to_tell": 1}, "mean_difference": 0.23, "mean_absolute_difference_as_percent_of_the_mean_size": 89.0, "mean_absolute_difference_in_changes_between_members_as_percent_of_their_mean_size": 17.5}}}, {"quantity": "the mean over cells of log10 of D, in cm²/s, at 300 °C", "methods_and_checks": ["Plane-wave PAW DFT, in periodic amorphous cells of about 72 metal atoms that a learned potential quenched and r²SCAN relaxed. r²SCAN found the structures, and the hybrids are single points there. DD-PBE0 has 1/ε∞ of exact exchange, and HISS is a double range-separated hybrid. \"HSE06, relaxed\" is no single point, but has each structure converged again in HSE06. The hybrids ran only at each cell's weightiest sites and saddles, of which there are mostly 10 to 25. The film wasn't annealed about the proton. At −1, H may be H⁻ on metal, or a hydroxyl beside two electrons that metals trap, which in In–Ga–Zn oxides is usually the lower. The methods share their cells, so they can agree on a difference that is only the cells' scatter, and the margin is only about one standard error of a difference. D is the diffusivity of one defect of charge +1 on a cell's network of hops, and the barrier is that of the lowest way across it. D at the edge is for the Fermi level at the conduction edge, if the proton freely becomes the cell's lowest hydride or, where that was searched, its lowest hydroxyl beside two trapped electrons, which are assumed not to move. It counts H's own three modes in each. A hydride can in fact hop, which may raise it by several decades where the (+1/−1) level is in the gap, while a lower form at −1 would lower it. For H⁺ in crystalline In₂O₃, HSE06's diffusivity at 450 °C was 6 times the measured one, within our bar of 30 times, but its activation energy was 44% (0.21 eV) too high, which misses our bar of 25%. In amorphous InGaZnO₄, HSE06's diffusivity (a geometric mean of eight cells) was off from four measured ones by a factor of 12 (from the logarithms' root mean square), within the bar of 30, being about 12 times too low at 100 °C and 19 times too high at 400. Its activation energy was 54% (0.44 eV) over the slope through those four, which misses the bar of 25%, and the other methods' were 46 to 68% over. The search was widened after the first comparison, in which HSE06 had a factor of 14 and 61%. The four are from one study, by way of a later paper's figure, of films rich in H whose ratio we took to be 1:1:1, and don't lie on one line: deuterium's slope up to 200 °C is 0.89 eV, and H's from 300 °C is 1.29. In crystalline ZnO, where we set no bar as measured slopes disagree, HSE06's diffusivity at 300 °C was about 85 times two measured ones, which traps may lower. Models of films' anneals and transistors' drift that were built on like calculations have missed their tests against measurements."], "members": [{"member": "In:Ga:Zn = 0:1:1, cooled at 10 K/ps", "note": "8 cells have it, and the standard error is about 0.3.", "r²SCAN": -11.1, "HSE06": -11.5, "DD-PBE0": -11.8, "HISS": -12.5, "HSE06, relaxed": -11.5}, {"member": "In:Ga:Zn = 1:1:1, cooled at 10 K/ps", "note": "8 cells have it, and the standard error is about 0.5.", "r²SCAN": -12.0, "HSE06": -12.5, "DD-PBE0": -12.6, "HISS": -13.4, "HSE06, relaxed": -12.4}, {"member": "In:Ga:Zn = 2:1:1, cooled at 10 K/ps", "note": "8 cells have it, and the standard error is about 0.6.", "r²SCAN": -12.2, "HSE06": -12.3, "DD-PBE0": -12.4, "HISS": -13.1, "HSE06, relaxed": -12.4}, {"member": "In:Ga:Zn = 3:1:1, cooled at 10 K/ps", "note": "8 cells have it, and the standard error is about 0.3.", "r²SCAN": -12.3, "HSE06": -12.2, "DD-PBE0": -12.3, "HISS": -12.6, "HSE06, relaxed": -12.2}, {"member": "In:Ga:Zn = 4:1:1, cooled at 10 K/ps", "note": "7 cells have it, and the standard error is about 0.6.", "r²SCAN": -12.2, "HSE06": -12.7, "DD-PBE0": -12.8, "HISS": -14.0, "HSE06, relaxed": -12.6}, {"member": "In:Ga:Zn = 10:1:1, cooled at 30 K/ps", "note": "6 cells have it, and the standard error is about 0.6.", "r²SCAN": -12.8, "HSE06": -13.2, "DD-PBE0": -13.2, "HISS": -14.3, "HSE06, relaxed": -13.2}], "agreement": {"margin": 0.91, "all methods": {"on_each_member's_sign": {"agree": 6, "disagree": 0}, "on_each_pair's_order": {"agree": 2, "disagree": 0, "too_close_to_tell": 13}}, "HSE06 against r²SCAN": {"on_each_member's_sign": {"agree": 6, "disagree": 0}, "on_each_pair's_order": {"agree": 2, "disagree": 0, "too_close_to_tell": 13}, "mean_difference": -0.3, "mean_absolute_difference_as_percent_of_the_mean_size": 2.8, "mean_absolute_difference_in_changes_between_members_as_percent_of_their_mean_size": null}, "DD-PBE0 against r²SCAN": {"on_each_member's_sign": {"agree": 6, "disagree": 0}, "on_each_pair's_order": {"agree": 2, "disagree": 0, "too_close_to_tell": 13}, "mean_difference": -0.417, "mean_absolute_difference_as_percent_of_the_mean_size": 3.4, "mean_absolute_difference_in_changes_between_members_as_percent_of_their_mean_size": null}, "HISS against r²SCAN": {"on_each_member's_sign": {"agree": 6, "disagree": 0}, "on_each_pair's_order": {"agree": 2, "disagree": 0, "too_close_to_tell": 13}, "mean_difference": -1.22, "mean_absolute_difference_as_percent_of_the_mean_size": 10.1, "mean_absolute_difference_in_changes_between_members_as_percent_of_their_mean_size": null}, "HSE06, relaxed against r²SCAN": {"on_each_member's_sign": {"agree": 6, "disagree": 0}, "on_each_pair's_order": {"agree": 2, "disagree": 0, "too_close_to_tell": 13}, "mean_difference": -0.283, "mean_absolute_difference_as_percent_of_the_mean_size": 2.6, "mean_absolute_difference_in_changes_between_members_as_percent_of_their_mean_size": null}}}, {"quantity": "the mean over cells of log10 of D at the edge, in cm²/s, at 300 °C", "methods_and_checks": ["Plane-wave PAW DFT, in periodic amorphous cells of about 72 metal atoms that a learned potential quenched and r²SCAN relaxed. r²SCAN found the structures, and the hybrids are single points there. DD-PBE0 has 1/ε∞ of exact exchange, and HISS is a double range-separated hybrid. \"HSE06, relaxed\" is no single point, but has each structure converged again in HSE06. The hybrids ran only at each cell's weightiest sites and saddles, of which there are mostly 10 to 25. The film wasn't annealed about the proton. At −1, H may be H⁻ on metal, or a hydroxyl beside two electrons that metals trap, which in In–Ga–Zn oxides is usually the lower. The methods share their cells, so they can agree on a difference that is only the cells' scatter, and the margin is only about one standard error of a difference. D is the diffusivity of one defect of charge +1 on a cell's network of hops, and the barrier is that of the lowest way across it. D at the edge is for the Fermi level at the conduction edge, if the proton freely becomes the cell's lowest hydride or, where that was searched, its lowest hydroxyl beside two trapped electrons, which are assumed not to move. It counts H's own three modes in each. A hydride can in fact hop, which may raise it by several decades where the (+1/−1) level is in the gap, while a lower form at −1 would lower it. For H⁺ in crystalline In₂O₃, HSE06's diffusivity at 450 °C was 6 times the measured one, within our bar of 30 times, but its activation energy was 44% (0.21 eV) too high, which misses our bar of 25%. In amorphous InGaZnO₄, HSE06's diffusivity (a geometric mean of eight cells) was off from four measured ones by a factor of 12 (from the logarithms' root mean square), within the bar of 30, being about 12 times too low at 100 °C and 19 times too high at 400. Its activation energy was 54% (0.44 eV) over the slope through those four, which misses the bar of 25%, and the other methods' were 46 to 68% over. The search was widened after the first comparison, in which HSE06 had a factor of 14 and 61%. The four are from one study, by way of a later paper's figure, of films rich in H whose ratio we took to be 1:1:1, and don't lie on one line: deuterium's slope up to 200 °C is 0.89 eV, and H's from 300 °C is 1.29. In crystalline ZnO, where we set no bar as measured slopes disagree, HSE06's diffusivity at 300 °C was about 85 times two measured ones, which traps may lower. Models of films' anneals and transistors' drift that were built on like calculations have missed their tests against measurements."], "members": [{"member": "In:Ga:Zn = 0:1:1, cooled at 10 K/ps", "note": "8 cells have it, and the standard error is about 0.6.", "r²SCAN": -11.1, "HSE06": -11.6, "DD-PBE0": -18.2, "HISS": -16.2, "HSE06, relaxed": -11.6}, {"member": "In:Ga:Zn = 1:1:1, cooled at 10 K/ps", "note": "8 cells have it, and the standard error is about 0.5.", "r²SCAN": -12.0, "HSE06": -12.5, "DD-PBE0": -13.0, "HISS": -13.7, "HSE06, relaxed": -12.4}, {"member": "In:Ga:Zn = 2:1:1, cooled at 10 K/ps", "note": "8 cells have it, and the standard error is about 0.6.", "r²SCAN": -12.2, "HSE06": -12.3, "DD-PBE0": -12.4, "HISS": -13.1, "HSE06, relaxed": -12.4}, {"member": "In:Ga:Zn = 3:1:1, cooled at 10 K/ps", "note": "8 cells have it, and the standard error is about 0.3.", "r²SCAN": -12.3, "HSE06": -12.2, "DD-PBE0": -12.3, "HISS": -12.6, "HSE06, relaxed": -12.2}, {"member": "In:Ga:Zn = 4:1:1, cooled at 10 K/ps", "note": "7 cells have it, and the standard error is about 0.6.", "r²SCAN": -12.2, "HSE06": -12.7, "DD-PBE0": -12.8, "HISS": -14.0, "HSE06, relaxed": -12.6}, {"member": "In:Ga:Zn = 10:1:1, cooled at 30 K/ps", "note": "6 cells have it, and the standard error is about 0.6.", "r²SCAN": -12.8, "HSE06": -13.2, "DD-PBE0": -13.2, "HISS": -14.3, "HSE06, relaxed": -13.2}], "agreement": {"margin": 0.91, "all methods": {"on_each_member's_sign": {"agree": 6, "disagree": 0}, "on_each_pair's_order": {"agree": 0, "disagree": 4, "too_close_to_tell": 11}}, "HSE06 against r²SCAN": {"on_each_member's_sign": {"agree": 6, "disagree": 0}, "on_each_pair's_order": {"agree": 2, "disagree": 0, "too_close_to_tell": 13}, "mean_difference": -0.317, "mean_absolute_difference_as_percent_of_the_mean_size": 2.9, "mean_absolute_difference_in_changes_between_members_as_percent_of_their_mean_size": null}, "DD-PBE0 against r²SCAN": {"on_each_member's_sign": {"agree": 6, "disagree": 0}, "on_each_pair's_order": {"agree": 0, "disagree": 4, "too_close_to_tell": 11}, "mean_difference": -1.55, "mean_absolute_difference_as_percent_of_the_mean_size": 12.8, "mean_absolute_difference_in_changes_between_members_as_percent_of_their_mean_size": null}, "HISS against r²SCAN": {"on_each_member's_sign": {"agree": 6, "disagree": 0}, "on_each_pair's_order": {"agree": 0, "disagree": 4, "too_close_to_tell": 11}, "mean_difference": -1.88, "mean_absolute_difference_as_percent_of_the_mean_size": 15.6, "mean_absolute_difference_in_changes_between_members_as_percent_of_their_mean_size": null}, "HSE06, relaxed against r²SCAN": {"on_each_member's_sign": {"agree": 6, "disagree": 0}, "on_each_pair's_order": {"agree": 2, "disagree": 0, "too_close_to_tell": 13}, "mean_difference": -0.3, "mean_absolute_difference_as_percent_of_the_mean_size": 2.8, "mean_absolute_difference_in_changes_between_members_as_percent_of_their_mean_size": null}}}]}